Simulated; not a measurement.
{"formula": "ScAsS", "space_group": "Pnma", "property": "relaxed structure and formation energy", "method": {"name": "r²SCAN", "program": "dft", "known_error": "On compounds other than oxides and halides in our tests, it missed measured formation enthalpies by 0.06 eV per atom and volumes by 1.6% on average. Its competing phases and elements may have used any of our builds. Put on one zero, their energies agreed within 0.13 meV per atom in nine of ten, but about one magnetic run in fifty ended in another state."}, "notes": ["A learned potential took the relaxation's first steps, and DFT finished it. No distortion of lower symmetry was looked for, except any that an order of spins or orbitals brings, so the crystal may be unstable against one.", "The hull is built from a list of measured and predicted phases of these elements, in the same method. Most of those were relaxed by a learned potential and then loosely by DFT, which in a few left the potential's cell as it was.", "In our tests the cohesive energies of 22 transition metals missed by 0.4 eV per atom on average, and a compound carries its elements' errors in proportion.", "The formation energy is relative to hcp Sc (ferromagnetic in r²SCAN, unlike the real metal; the moments lower that metal by about 40 meV per Sc atom), black As (not its usual form) and orthorhombic S₈.", "Our list of phases has no other structure of this formula, so none was compared."], "caution": "Some of these results are doubtful; see the notes after them.", "values": {"formation_energy_eV_per_atom": -1.464, "energy_above_hull_meV_per_atom": 111, "cohesive_energy_eV_per_atom": 4.75, "band_gap_eV": 0.19, "gap_is_direct": false, "least_direct_gap_eV": 0.45, "density_g_per_cm3": 4.26, "volume_Å3_per_atom": 19.75, "magnetic_order": "none", "dimensions_of_bonding": 3, "is_polar": false, "nearest_neighbours_Å": {"As–As": 2.45, "Sc–S": 2.6}, "neighbours": {"Sc": "4 S (2 at 2.60 and 2 at 2.62 Å) and 4 As (1 at 2.88, 2 at 2.97 and 1 at 2.99 Å)", "As": "2 As at 2.45 Å (91° apart) and 4 Sc (1 at 2.88, 2 at 2.97 and 1 at 2.99 Å)", "S": "4 Sc (2 at 2.60 and 2 at 2.62 Å)"}, "shortest_distances_of_other_pairs_Å": {"Sc–Sc": 3.51}, "lowest_mixture_of_other_formulas": [{"formula": "Sc2S3", "space_group": "Fddd", "share_of_atoms": 0.556, "formation_energy_eV_per_atom": -2.197, "structure_is_from": "the Materials Project"}, {"formula": "ScAs", "space_group": "Fm-3m", "share_of_atoms": 0.222, "formation_energy_eV_per_atom": -1.593, "structure_is_from": "the Materials Project"}, {"formula": "As", "share_of_atoms": 0.222}], "energy_above_that_mixture_meV_per_atom": 111}, "structure": {"cell": {"a": 6.618, "b": 3.506, "c": 10.214}, "sites": [["Sc", "4c", 0.2409, 0.25, 0.1898], ["As", "4c", 0.38, 0.25, 0.468], ["S", "4c", 0.4657, 0.25, 0.8218]], "relaxed_in": "r²SCAN", "before_relaxation": {"source": "a calculated one from the Alexandria database", "space_group": "Pnma", "cell": {"a": 6.6, "b": 3.52, "c": 10.195}, "sites": [["Sc", "4c", 0.2446, 0.25, 0.1875], ["As", "4c", 0.3766, 0.25, 0.4666], ["S", "4c", 0.4602, 0.25, 0.8226]]}}, "notes_on_the_results": {"notes": ["With a gap as narrow as this crystal's, r²SCAN can put the wrong valley lowest, as it does in Ge.", "Through its 4 As and 4 S, Sc shares faces with 4 Sc, edges with 2 Sc, and corners with 8 Sc.", "No moments survive from a start with parallel spins.", "The band gap is indirect, from the zone-boundary point k = (0.5, 0, 0.5) to Γ. The least direct gap lies at Γ. Here k is in the reciprocal axes of the conventional cell.", "In r²SCAN, a gap as narrow as this crystal's is often half the real one, or less."]}, "run_times": {"relaxation_and_ground_state": ["The learned potential PET-MAD, first guess at the structure, which DFT may not use (12 atoms): 17 s on 4 vCPUs (AMD EPYC).", "r²SCAN single point, 3 runs (12 atoms): from 10 s (40 k-points, spin-polarised) to 16 s (192 k-points) on 4 vCPUs (AMD EPYC), summing to 40 s.", "r²SCAN relaxation (12 atoms, 72 k-points, 7 steps): 21 s on 4 vCPUs (AMD EPYC).", "r²SCAN single point with band energies (12 atoms, 135 k-points, bands at 118 k-points): 9 s on 16 vCPUs (AMD EPYC).", "r²SCAN single point with band energies (12 atoms, 135 k-points, bands at 18 k-points): 14 s on 4 vCPUs (AMD EPYC).", "Together these used 8.5 vCPU-minutes."]}}